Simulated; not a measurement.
{"formula": "Sr2PbV2O8", "space_group": "R3m", "property": "effective masses", "method": {"name": "r²SCAN without spin–orbit coupling or phonons, as the bare bands' conductivity masses, averaged over each edge's carriers at 300 K", "program": "The DFT code and BoltzTraP2 26.3.1", "known_error": "Without spin–orbit coupling, masses in compounds of Tl, Pb, Bi, Po or At can be far off, and in our tests on two lead chalcogenides were about four times the measured ones or more."}, "notes": ["A carrier's mass is the harmonic mean over directions.", "The distance to the next band is the least at one k-point, among the states within 0.1 eV of the edge.", "Spin–orbit coupling on its heavy atoms can change the masses markedly.", "Coordinates of k are in the reciprocal axes of the conventional cell.", "The remaining notes are on the crystal's structure and ground state.", "In our tests on thirteen oxides of pentavalent V, the gap in r²SCAN was from 13% narrower than the measured one to 30% wider, and more often wider.", "With spin–orbit coupling a gap in r²SCAN is usually too narrow, so it needn't be nearer the real one than the gap without."], "structure": {"cell": {"a": 5.637, "c": 20.158}, "sites": [["Sr", "3a", 0, 0, 0], ["Sr", "3a", 0, 0, 0.2007], ["Pb", "3a", 0, 0, 0.4032], ["V", "3a", 0, 0, 0.6061], ["V", "3a", 0, 0, 0.7954], ["O", "3a", 0, 0, 0.5219], ["O", "3a", 0, 0, 0.8792], ["O", "9b", 0.1656, 0.8344, 0.7668], ["O", "9b", 0.1681, 0.8319, 0.301]], "relaxed_in": "r²SCAN", "starting_structure": "a calculated one, made by putting other elements into a structure from the Materials Project or the Crystallography Open Database and relaxing it with the learned potential PET-OMat"}, "values": {"electron_mass_mₑ": 2.0, "electron_masses_by_direction_mₑ": {"in the ab plane": 2.2, "along c": 1.7}, "electron_density_of_states_mass_mₑ": 4.3, "effective_density_of_conduction_states_at_300_K_per_cm3": 2.3e+20, "conduction_bottom_at": "zone-boundary point k = (0, 0.5, 1)", "distance_to_the_next_conduction_band_eV": 0.22, "hole_mass_mₑ": 2.6, "hole_masses_by_direction_mₑ": {"in the ab plane": 2.3, "along c": 3.5}, "hole_density_of_states_mass_mₑ": 8.1, "effective_density_of_valence_states_at_300_K_per_cm3": 5.8e+20, "valence_top_at": "near k = (0.28, 0.28, 0)", "distance_to_the_next_valence_band_eV": 0.15}, "ground_state": {"method": "r²SCAN", "program": "dft", "energy_above_hull_meV_per_atom": 4, "magnetic_order": "none"}, "run_times": {"this_property": ["r²SCAN single point with band energies, 2 runs (13 atoms, 4×4×4 k-mesh): 7 s (bands at 1 k-point) and 13 s (bands at 40 k-points) on 4 vCPUs (Intel Xeon).", "r²SCAN single point with band energies, 4 runs (13 atoms, 4×4×4 k-mesh): from 12 s (bands at 264 k-points) to 24 s (bands at 259 k-points) on 16 vCPUs (Intel Xeon), summing to 75 s.", "BoltzTraP2, band interpolation and Boltzmann transport (13 atoms, 8 bands, 527 irreducible k-points): 10 s on 4 vCPUs (AMD EPYC).", "Together these used 22 vCPU-minutes."]}}